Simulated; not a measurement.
{"formula": "MgSnN2", "space_group": "I-42d", "property": "point defect", "of": {"defect": "Sb on Sn's site"}, "method": {"name": "r²SCAN supercell at one k-point, searched from several starting structures in PBEsol, relaxed in VASP, given its energies by single points in our DFT code, corrected for its size, and set against HSE06's band edges", "program": "VASP 6.6.1 for the supercells' structures, with our DFT code for their energies, our DFT code for the band edges and the permittivity, and pydefect 0.10.1 for the correction", "known_error": "Twenty donors' levels were 0.15 eV from measured ones on average, but the seven deeper than 0.1 eV were 0.4 off and the worst 1.4; formation energies were 0.5 eV off for Schottky and Frenkel pairs, nearly all in halides, and a like calculation of neutral oxygen vacancies was 0.8 eV off. All those tests but the oxygen vacancies' had VASP's energies for the supercells, and not our DFT code's. The cells weren't relaxed again in our DFT code, which would usually change the energies only slightly."}, "notes": ["Charges from +1 to −1 were calculated, in a supercell of 64 atoms whose images lie 9.7 Å apart. There, at one mean-value k-point, away from Γ, VASP relaxed nine defect structures with PBEsol, and then, with r²SCAN, the best at each charge that the defect held. A relaxation stops, often at its first step in the second functional, once it is predicted to gain under 4 meV more in the first or 8 meV in the second, and that gain is counted. One that runs out of steps may have up to 50 meV left. The size correction (after Kumagai and Oba) uses a static permittivity of 9.3 to 10.2 by axis.", "Only the nearest neighbours are listed, so longer bonds may be left out.", "The remaining notes are on the crystal's structure and ground state.", "The gap in r²SCAN is typically 20 to 30% too narrow, by our tests."], "caution": "Some of these results are doubtful; see the notes after them.", "values": {"host_band_gap_eV": 2.18, "stable_charges": [1, 0], "further_charges_may_be_stable": true, "transition_levels": [{"charges": "+1/0", "above_valence_band_eV": 2.15, "below_conduction_band_eV": 0.03, "kind": "shallow donor"}], "formation_energy_with_fermi_level_at_valence_band_top_eV": {"+1": -1.24, "0": 0.91}, "formation_energy_with_fermi_level_in_mid_gap_eV": -0.16, "growth_for_these_energies": {"chemical_potentials_from_elements_at_0_K_eV": {"Sb": -0.04, "Sn": 0.0}, "in_equilibrium_with": ["elemental Sn", "solid Mg₃N₂ from the Materials Project", "solid SnSb (structure by analogy)"]}}, "structure": {"cell": {"a": 4.83, "c": 9.564}, "sites": [["Mg", "4a", 0, 0, 0], ["Sn", "4b", 0, 0, 0.5], ["N", "8d", 0.254, 0.25, 0.125]], "relaxed_in": "r²SCAN", "starting_structure": "a calculated one from the Open Quantum Materials Database"}, "ground_state": {"method": "r²SCAN", "program": "our DFT code", "energy_above_hull_meV_per_atom": 21, "magnetic_order": "none"}, "notes_on_the_results": {"notes": ["Aligned by the mean electrostatic potential, HSE06's valence-band top lies 0.54 eV below r²SCAN's, and its conduction-band bottom 0.12 eV above r²SCAN's, whose gap is 1.51 eV with the supercell's settings. These values leave out spin–orbit coupling, which hardly changes the ground state's gap. Unless it is said below, a deep level stays put while those edges move, so its depth changes by that edge's shift.", "The formation energies and levels are from single points in our DFT code with r²SCAN, at the same k-point, on the structures that VASP relaxed: the perfect cell's and the defect's at a charge of +1. The elements' energies are our DFT code's too, as the chemical potentials are. The structures, the spins, the orbitals that decide which states count and the band masses are VASP's. So are r²SCAN's own gap and band edges above.", "The level (+1/0) is shallow: no deeper state of its electron was found by a search that began in PBEsol, and a hydrogen-like model with a calculated band mass of 0.18 free-electron masses binds it by roughly 0.027 eV.", "At a charge of +1, it has 4 N at 2.02 Å, where Sn had 4 N at 2.07 Å.", "By these energies the crystal can't form from N₂ at 1000 K and 1 bar (−1.03 eV for N), so the growth that needs the least of that gas is taken, whether or not it is the best.", "At a charge of −1 the extra electrons spread widely from each of the search's usual starting structures that settled in PBEsol, whose conduction band lies too low. So three distorted starting structures were relaxed again at a k-point where that band lies 0.89 eV higher. None gave a settled structure with those electrons localised in the gap. A DX centre isn't ruled out.", "With the Fermi level less than 1.24 eV above the valence-band top its energy is below zero, so it would form until it had pushed the Fermi level back.", "The remaining notes are on the crystal's structure and ground state.", "The crystal lies 21 meV per atom above another structure of this formula, one from the Materials Project in space group Pna2_1."]}, "run_times": {"this_property": ["Our DFT code, HSE06 single point (8 atoms, 147 k-points): 7.6 min on 16 vCPUs (AMD EPYC).", "Our DFT code, r²SCAN single point with band energies (8 atoms, 6×6×6 k-mesh, bands at 4 k-points): 8 s on 4 vCPUs (AMD EPYC).", "Our DFT code, r²SCAN DFPT Γ-point phonons, permittivity and Born charges with their ground state (8 atoms, 200 k-points, further k-points of its own for the field's response): 28 s on 16 vCPUs (AMD EPYC).", "pydefect, finite-size charge corrections, 8 runs: 2 s each on 4 vCPUs (Intel Xeon), summing to 16 s.", "Our DFT code, r²SCAN single point, 2 runs (64 atoms, 1 k-point): 17 s (charged cell) and 64 s on 4 vCPUs (Intel Xeon).", "Its runs, timed or not, include those on the perfect crystal, and any on an element, but not those behind its hull of competing phases."]}}